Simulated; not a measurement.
{"formula": "CaY3In4", "space_group": "R-3m", "property": "electric field gradients and quadrupole couplings", "method": {"name": "r²SCAN", "program": "dft", "known_error": "In our tests on 74 crystals, 83 quadrupole couplings of various elements lay typically 10% from the measured ones, and within 25% four times in five, though small ones can be far off."}, "notes": ["The gradients are for atoms at rest. Vzz is the tensor's principal value of largest size. A coupling is the size of eQVzz/h, for the isotope's tabulated quadrupole moment Q (Stone, IAEA, INDC(NDS)-0833, 2021). A site's number counts its element's sites in the structure's order.", "Spin–orbit coupling is left out, which can move the gradients at and beside In. In our tests it moved some heavy elements' by next to nothing, and Bi's in Bi₂Se₃ by over half."], "caution": "Some of these results are doubtful; see the notes after them.", "values": {"sites": {"Ca": {"Vzz_1e21_V_per_m2": 0.63, "asymmetry": 0.0, "isotope": "43Ca", "quadrupole_coupling_size_MHz": 0.623, "highest_NQR_line_MHz": 0.133}, "Y1": {"Vzz_1e21_V_per_m2": -2.0, "asymmetry": 0.0}, "Y2": {"Vzz_1e21_V_per_m2": -0.14, "asymmetry": 0.0}, "In1": {"Vzz_1e21_V_per_m2": 2.11, "asymmetry": 0.0, "Vzz_axis": "along c (along its bonds to Ca and Y)", "isotope": "115In", "quadrupole_coupling_size_MHz": 39.5, "highest_NQR_line_MHz": 6.58}, "In2": {"Vzz_1e21_V_per_m2": -2.49, "asymmetry": 0.0, "Vzz_axis": "along c (towards a neighbouring Y)", "isotope": "115In", "quadrupole_coupling_size_MHz": 46.6, "highest_NQR_line_MHz": 7.76}}}, "structure": {"cell": {"a": 5.331, "c": 26.16}, "sites": [["Ca", "3a", 0, 0, 0], ["Y", "3b", 0, 0, 0.5], ["Y", "6c", 0, 0, 0.2517], ["In", "6c", 0, 0, 0.1259], ["In", "6c", 0, 0, 0.376]], "relaxed_in": "r²SCAN", "starting_structure": "a calculated one from the Alexandria database"}, "ground_state": {"method": "r²SCAN", "program": "dft", "energy_above_hull_meV_per_atom": 19, "magnetic_order": "none"}, "notes_on_the_results": {"notes": ["By Löwdin's projections, In1's p orbital along the axis of Vzz holds 0.77 electrons, and the two across it 0.79 each on average; In2's p orbital along the axis of Vzz holds 0.81 electrons, and the two across it 0.79 each on average. These counts move charge from anions to cations, so they compare only between sites with like neighbours, and to about 0.03 electron. In our tests an imbalance of under 0.2 electron followed the gradient poorly.", "At Ca, Y1 and Y2, a coarser mesh of k-points may change the gradient by up to a quarter, or by 0.04 × 10²¹ V/m² where it is small."]}, "run_times": {"this_property": ["r²SCAN single point with electric field gradients (8 atoms, 2,048 k-points): 13 s on 16 vCPUs (AMD EPYC).", "r²SCAN single point with electric field gradients (8 atoms, 864 k-points): 21 s on 4 vCPUs (AMD EPYC).", "r²SCAN single point (8 atoms, 500 k-points): 21 s on 4 vCPUs (AMD EPYC).", "Together these used 6.3 vCPU-minutes."]}}